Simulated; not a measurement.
{"series": "A radical breaks one of a surface atom's bonds (the etchant: H; the surface: Si(100)-(2×1), with one X on each dimer atom; the site: 1; the bond: to *SiX (a dimer bond); the atom's end groups: X; the atom's bonds to the solid: 3; the atom that the radical attacks: the reacting one)", "what_changes": "the halogen X", "about": "These values are gathered from the members' own records, and the series may have further members that aren't given here. A pair of members is compared in the methods that have both. The methods disagree on it if two put it in opposite orders, each by more than any stated margin, and it's otherwise too close to tell if one is within that margin. Signs are counted likewise. A percentage is null where the mean size is within the margin. Agreement between methods doesn't show that they're right.", "quantities": [{"quantity": "the reaction energy, in eV", "methods_and_checks": [{"for": ["F", "Cl"], "about": "Plane-wave PAW DFT on slabs in the DFT code, with no zero-point terms. A learned potential proposed the structures, r²SCAN+rVV10 converged them, and any other method is a single point on those. For five abstractions of H from silanes and germane by H or Br atoms in the gas, whose measured activation energies are 0.03 to 0.22 eV, r²SCAN+rVV10 and HSE06-D3(BJ) gave no barrier, and CCSD(T) on r²SCAN+rVV10's paths was 67% too low, so all missed our mark. The highest step of one atom's removal didn't predict the measured activation energies of eight whole etches of Si and SiO₂, and missed our mark. Three of those, all by halogens or their atoms, had a stage for which no path to a stable product was found, and the other five were off by 0.8 eV on average (about 80%). RPBE has no dispersion term, so can put a state that dispersion binds, as it does a large adsorbed molecule, far too high. The methods' agreement is therefore also counted without it. A value “on a cluster” is a hybrid's on the slab, corrected to the named method on a cluster that is cut from it, and so isn't independent of that hybrid's."}, {"for": ["Br", "I"], "about": "Plane-wave PAW DFT on slabs in the DFT code, with no zero-point terms. A learned potential proposed the structures, r²SCAN+rVV10 converged them, and any other method is a single point on those. For five abstractions of H from silanes and germane by H or Br atoms in the gas, whose measured activation energies are 0.03 to 0.22 eV, r²SCAN+rVV10 and HSE06-D3(BJ) gave no barrier, and CCSD(T) on r²SCAN+rVV10's paths was 67% too low, so all missed our mark. The highest step of one atom's removal didn't predict the measured activation energies of eight whole etches of Si and SiO₂, and missed our mark. Three of those, all by halogens or their atoms, had a stage for which no path to a stable product was found, and the other five were off by 0.8 eV on average (about 80%). RPBE has no dispersion term, so can put a state that dispersion binds, as it does a large adsorbed molecule, far too high. The methods' agreement is therefore also counted without it."}], "members": [{"member": "F", "note": "Its own record lists a doubt.", "r²SCAN+rVV10": -1.46, "CCSD(T) on a cluster": -1.37, "HSE06-D3(BJ)": -1.37, "rev-vdW-DF2": -1.5, "RPBE": -1.17, "ωB97M-V": -1.41}, {"member": "Cl", "note": "Its own record lists a doubt.", "r²SCAN+rVV10": -1.29, "CCSD(T) on a cluster": -1.23, "HSE06-D3(BJ)": -1.22, "rev-vdW-DF2": -1.34, "RPBE": -0.97, "ωB97M-V on a cluster": -1.28}, {"member": "Br", "note": "Its own record lists a doubt. One of its states has partly filled levels, and so no true spin state. It's to the lowest product found. The first search's product gives -0.89 eV in r²SCAN+rVV10.", "r²SCAN+rVV10": -1.24, "HSE06-D3(BJ)": -1.18, "rev-vdW-DF2": -1.31, "RPBE": -0.93}, {"member": "I", "note": "Its own record lists a doubt. One of its states has partly filled levels, and so no true spin state. Its layer is crowded, and the value includes that strain or its relief. It's to the lowest product found. The first search's product gives -0.90 eV in r²SCAN+rVV10.", "r²SCAN+rVV10": -1.26, "HSE06-D3(BJ)": -1.23, "rev-vdW-DF2": -1.37, "RPBE": -1.0}], "agreement": {"margin": 0.03, "all methods but CCSD(T) on a cluster and RPBE and ωB97M-V on a cluster": {"on_each_member's_sign": {"agree": 4, "disagree": 0}, "on_each_pair's_order": {"agree": 3, "disagree": 0, "too_close_to_tell": 3}}, "all methods": {"on_each_member's_sign": {"agree": 4, "disagree": 0}, "on_each_pair's_order": {"agree": 3, "disagree": 0, "too_close_to_tell": 3}}, "HSE06-D3(BJ) against r²SCAN+rVV10": {"on_each_member's_sign": {"agree": 4, "disagree": 0}, "on_each_pair's_order": {"agree": 4, "disagree": 0, "too_close_to_tell": 2}, "mean_difference": 0.0625, "mean_absolute_difference_as_percent_of_the_mean_size": 4.8, "mean_absolute_difference_in_changes_between_members_as_percent_of_their_mean_size": 27.5}, "rev-vdW-DF2 against r²SCAN+rVV10": {"on_each_member's_sign": {"agree": 4, "disagree": 0}, "on_each_pair's_order": {"agree": 3, "disagree": 0, "too_close_to_tell": 3}, "mean_difference": -0.0675, "mean_absolute_difference_as_percent_of_the_mean_size": 5.1, "mean_absolute_difference_in_changes_between_members_as_percent_of_their_mean_size": 33.3}, "RPBE against r²SCAN+rVV10": {"on_each_member's_sign": {"agree": 4, "disagree": 0}, "on_each_pair's_order": {"agree": 4, "disagree": 0, "too_close_to_tell": 2}, "mean_difference": 0.295, "mean_absolute_difference_as_percent_of_the_mean_size": 22.5, "mean_absolute_difference_in_changes_between_members_as_percent_of_their_mean_size": 29.0}, "CCSD(T) on a cluster against r²SCAN+rVV10": {"on_each_member's_sign": {"agree": 2, "disagree": 0}, "on_each_pair's_order": {"agree": 1, "disagree": 0}, "mean_difference": 0.075, "mean_absolute_difference_as_percent_of_the_mean_size": 5.5, "mean_absolute_difference_in_changes_between_members_as_percent_of_their_mean_size": 17.6}}}, {"quantity": "the adsorption energy, in eV", "methods_and_checks": [{"for": ["Cl"], "about": "Plane-wave PAW DFT on slabs in the DFT code, with no zero-point terms. A learned potential proposed the structures, r²SCAN+rVV10 converged them, and any other method is a single point on those. For five abstractions of H from silanes and germane by H or Br atoms in the gas, whose measured activation energies are 0.03 to 0.22 eV, r²SCAN+rVV10 and HSE06-D3(BJ) gave no barrier, and CCSD(T) on r²SCAN+rVV10's paths was 67% too low, so all missed our mark. The highest step of one atom's removal didn't predict the measured activation energies of eight whole etches of Si and SiO₂, and missed our mark. Three of those, all by halogens or their atoms, had a stage for which no path to a stable product was found, and the other five were off by 0.8 eV on average (about 80%). RPBE has no dispersion term, so can put a state that dispersion binds, as it does a large adsorbed molecule, far too high. The methods' agreement is therefore also counted without it. A value “on a cluster” is a hybrid's on the slab, corrected to the named method on a cluster that is cut from it, and so isn't independent of that hybrid's."}, {"for": ["Br"], "about": "Plane-wave PAW DFT on slabs in the DFT code, with no zero-point terms. A learned potential proposed the structures, r²SCAN+rVV10 converged them, and any other method is a single point on those. For five abstractions of H from silanes and germane by H or Br atoms in the gas, whose measured activation energies are 0.03 to 0.22 eV, r²SCAN+rVV10 and HSE06-D3(BJ) gave no barrier, and CCSD(T) on r²SCAN+rVV10's paths was 67% too low, so all missed our mark. The highest step of one atom's removal didn't predict the measured activation energies of eight whole etches of Si and SiO₂, and missed our mark. Three of those, all by halogens or their atoms, had a stage for which no path to a stable product was found, and the other five were off by 0.8 eV on average (about 80%). RPBE has no dispersion term, so can put a state that dispersion binds, as it does a large adsorbed molecule, far too high. The methods' agreement is therefore also counted without it."}], "members": [{"member": "Cl", "note": "Its own record lists a doubt.", "r²SCAN+rVV10": -0.07, "CCSD(T) on a cluster": -0.01, "HSE06-D3(BJ)": -0.03, "rev-vdW-DF2": -0.07, "RPBE": 0.09, "ωB97M-V on a cluster": 0.02}, {"member": "Br", "note": "Its own record lists a doubt. One of its states has partly filled levels, and so no true spin state.", "r²SCAN+rVV10": -0.09, "HSE06-D3(BJ)": -0.03, "rev-vdW-DF2": -0.08, "RPBE": 0.09}], "agreement": {"margin": 0.03, "all methods but CCSD(T) on a cluster and RPBE and ωB97M-V on a cluster": {"on_each_member's_sign": {"agree": 0, "disagree": 0, "too_close_to_tell": 2}, "on_each_pair's_order": {"agree": 0, "disagree": 0, "too_close_to_tell": 1}}, "all methods": {"on_each_member's_sign": {"agree": 0, "disagree": 2}, "on_each_pair's_order": {"agree": 0, "disagree": 0, "too_close_to_tell": 1}}, "HSE06-D3(BJ) against r²SCAN+rVV10": {"on_each_member's_sign": {"agree": 0, "disagree": 0, "too_close_to_tell": 2}, "on_each_pair's_order": {"agree": 0, "disagree": 0, "too_close_to_tell": 1}, "mean_difference": 0.05, "mean_absolute_difference_as_percent_of_the_mean_size": 62.5, "mean_absolute_difference_in_changes_between_members_as_percent_of_their_mean_size": null}, "rev-vdW-DF2 against r²SCAN+rVV10": {"on_each_member's_sign": {"agree": 2, "disagree": 0}, "on_each_pair's_order": {"agree": 0, "disagree": 0, "too_close_to_tell": 1}, "mean_difference": 0.005, "mean_absolute_difference_as_percent_of_the_mean_size": 6.2, "mean_absolute_difference_in_changes_between_members_as_percent_of_their_mean_size": null}, "RPBE against r²SCAN+rVV10": {"on_each_member's_sign": {"agree": 0, "disagree": 2}, "on_each_pair's_order": {"agree": 0, "disagree": 0, "too_close_to_tell": 1}, "mean_difference": 0.17, "mean_absolute_difference_as_percent_of_the_mean_size": 212.5, "mean_absolute_difference_in_changes_between_members_as_percent_of_their_mean_size": null}}}]}